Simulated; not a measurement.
{"formula": "Sr2B2O5", "space_group": "P2_1/c", "property": "shifts of the vibrations at Γ with pressure", "method": {"name": "harmonic modes at Γ, from force constants by perturbation theory in r²SCAN, in cells with 2% less and more volume, with the shape and atoms relaxed", "program": "The DFT code, with our own scripts for the modes and their slopes", "known_error": "In our tests on 14 insulators without moments, half of 62 measured slopes, all under 10 cm⁻¹ per GPa, were met within 0.4, and nine in ten within 1.1."}, "notes": ["A Grüneisen parameter is −d ln ν/d ln V, and a slope is that times the frequency over the bulk modulus, both at zero pressure and 0 K.", "In our tests, two codes' Grüneisen parameters differed by up to 0.15 for lines above 170 cm⁻¹, and mostly by up to 0.4 for those from 90 to 150, and none under 90 was compared. For a line near 90 cm⁻¹ that pressure softens fast, they were −5.9 and −4.4.", "Polar modes are taken at their transverse frequencies.", "The cell's angles change too, so the axes' changes needn't add up to the volume's.", "The remaining notes are on the crystal's structure and ground state.", "The gap in r²SCAN is typically 20 to 30% too narrow, by our tests."], "caution": "The crystal's structure or ground state is in some doubt; see the notes after the results.", "structure": {"cell": {"a": 7.768, "b": 5.337, "c": 11.877, "beta": 92.86}, "sites": [["Sr", "4e", 0.1186, 0.0459, 0.368], ["Sr", "4e", 0.376, 0.5883, 0.1604], ["B", "4e", 0.1602, 0.0451, 0.0837], ["B", "4e", 0.34, 0.5695, 0.4046], ["O", "4e", 0.0989, 0.5963, 0.6682], ["O", "4e", 0.1461, 0.2029, 0.5718], ["O", "4e", 0.2521, 0.6044, 0.5055], ["O", "4e", 0.3568, 0.1542, 0.8534], ["O", "4e", 0.3932, 0.7133, 0.8577]], "relaxed_in": "r²SCAN", "starting_structure": "a measured one from the Crystallography Open Database"}, "values": {"highest_mode_slope_cm-1_per_GPa": 7.4, "highest_mode_gruneisen_parameter": 0.39, "least_gruneisen_parameter_of_modes_from_50_cm-1": -0.4, "modes": [{"frequency_cm-1": 61, "symmetry": "Ag", "allowed_in": "Raman", "gruneisen_parameter": 1.2, "slope_cm-1_per_GPa": 1.0, "kinetic_energy_and_motion": "Sr 71%, O 25%"}, {"frequency_cm-1": 65, "symmetry": "Bg", "allowed_in": "Raman", "gruneisen_parameter": 1.7, "slope_cm-1_per_GPa": 1.5, "kinetic_energy_and_motion": "Sr 79%, O 18%"}, {"frequency_cm-1": 71, "symmetry": "Au", "allowed_in": "infrared", "gruneisen_parameter": -0.3, "slope_cm-1_per_GPa": -0.3, "kinetic_energy_and_motion": "Sr 65%, O 27%"}, {"frequency_cm-1": 75, "symmetry": "Bg", "allowed_in": "Raman", "gruneisen_parameter": 1.1, "slope_cm-1_per_GPa": 1.1, "kinetic_energy_and_motion": "Sr 59%, O 35%"}, {"frequency_cm-1": 79, "symmetry": "Bu", "allowed_in": "infrared", "gruneisen_parameter": -0.2, "slope_cm-1_per_GPa": -0.2, "kinetic_energy_and_motion": "Sr 64%, O 28%"}, {"frequency_cm-1": 87, "symmetry": "Ag", "allowed_in": "Raman", "gruneisen_parameter": -0.4, "slope_cm-1_per_GPa": -0.5, "kinetic_energy_and_motion": "Sr 72%, O 23%"}, {"frequency_cm-1": 100, "symmetry": "Bg", "allowed_in": "Raman", "gruneisen_parameter": 0.6, "slope_cm-1_per_GPa": 0.8, "kinetic_energy_and_motion": "Sr 79%, O 19%"}, {"frequency_cm-1": 108, "symmetry": "Au", "allowed_in": "infrared", "gruneisen_parameter": 0.9, "slope_cm-1_per_GPa": 1.3, "kinetic_energy_and_motion": "Sr 75%, O 22%"}, {"frequency_cm-1": 111, "symmetry": "Ag", "allowed_in": "Raman", "gruneisen_parameter": 0.9, "slope_cm-1_per_GPa": 1.4, "kinetic_energy_and_motion": "Sr 88%"}, {"frequency_cm-1": 113, "symmetry": "Au", "allowed_in": "infrared", "gruneisen_parameter": 1.1, "slope_cm-1_per_GPa": 1.7, "kinetic_energy_and_motion": "Sr 68%, O 28%"}, {"frequency_cm-1": 117, "symmetry": "Bu", "allowed_in": "infrared", "gruneisen_parameter": 2.1, "slope_cm-1_per_GPa": 3.4, "kinetic_energy_and_motion": "Sr 72%, O 24%"}, {"frequency_cm-1": 119, "symmetry": "Ag", "allowed_in": "Raman", "gruneisen_parameter": 0.7, "slope_cm-1_per_GPa": 1.1, "kinetic_energy_and_motion": "Sr 69%, O 27%"}, {"frequency_cm-1": 120, "symmetry": "Bg", "allowed_in": "Raman", "gruneisen_parameter": 1.3, "slope_cm-1_per_GPa": 2.1, "kinetic_energy_and_motion": "O 53%, Sr 41%"}, {"frequency_cm-1": 120, "symmetry": "Au", "allowed_in": "infrared", "gruneisen_parameter": 0.8, "slope_cm-1_per_GPa": 1.3, "kinetic_energy_and_motion": "Sr 92%"}, {"frequency_cm-1": 124, "symmetry": "Ag", "allowed_in": "Raman", "gruneisen_parameter": 1.6, "slope_cm-1_per_GPa": 2.8, "kinetic_energy_and_motion": "O 57%, Sr 35%"}, {"frequency_cm-1": 127, "symmetry": "Bu", "allowed_in": "infrared", "gruneisen_parameter": 1.0, "slope_cm-1_per_GPa": 1.8, "kinetic_energy_and_motion": "Sr 90%"}, {"frequency_cm-1": 130, "symmetry": "Bg", "allowed_in": "Raman", "gruneisen_parameter": 1.4, "slope_cm-1_per_GPa": 2.6, "kinetic_energy_and_motion": "Sr 69%, O 29%"}, {"frequency_cm-1": 133, "symmetry": "Bg", "allowed_in": "Raman", "gruneisen_parameter": 1.4, "slope_cm-1_per_GPa": 2.6, "kinetic_energy_and_motion": "Sr 47%, O 47%"}, {"frequency_cm-1": 154, "symmetry": "Au", "allowed_in": "infrared", "gruneisen_parameter": 2.1, "slope_cm-1_per_GPa": 4.5, "kinetic_energy_and_motion": "O 68%, Sr 24%"}, {"frequency_cm-1": 160, "symmetry": "Bu", "allowed_in": "infrared", "gruneisen_parameter": 2.3, "slope_cm-1_per_GPa": 5.2, "kinetic_energy_and_motion": "O 55%, Sr 35%"}, {"frequency_cm-1": 161, "symmetry": "Ag", "allowed_in": "Raman", "gruneisen_parameter": 1.1, "slope_cm-1_per_GPa": 2.5, "kinetic_energy_and_motion": "Sr 64%, O 32%"}, {"frequency_cm-1": 162, "symmetry": "Au", "allowed_in": "infrared", "gruneisen_parameter": 1.8, "slope_cm-1_per_GPa": 4.1, "kinetic_energy_and_motion": "O 48%, Sr 46%"}, {"frequency_cm-1": 165, "symmetry": "Ag", "allowed_in": "Raman", "gruneisen_parameter": 1.8, "slope_cm-1_per_GPa": 4.1, "kinetic_energy_and_motion": "O 69%, Sr 22%"}, {"frequency_cm-1": 174, "symmetry": "Bu", "allowed_in": "infrared", "gruneisen_parameter": 1.74, "slope_cm-1_per_GPa": 4.2, "kinetic_energy_and_motion": "Sr 53%, O 42%"}, {"frequency_cm-1": 179, "symmetry": "Bg", "allowed_in": "Raman", "gruneisen_parameter": 1.54, "slope_cm-1_per_GPa": 3.8, "kinetic_energy_and_motion": "Sr 57%, O 37%"}, {"frequency_cm-1": 184, "symmetry": "Ag", "allowed_in": "Raman", "gruneisen_parameter": 1.32, "slope_cm-1_per_GPa": 3.3, "kinetic_energy_and_motion": "Sr 78%, O 20%"}, {"frequency_cm-1": 185, "symmetry": "Bu", "allowed_in": "infrared", "gruneisen_parameter": 1.1, "slope_cm-1_per_GPa": 2.8, "kinetic_energy_and_motion": "O 53%, Sr 42%"}, {"frequency_cm-1": 188, "symmetry": "Bg", "allowed_in": "Raman", "gruneisen_parameter": 1.9, "slope_cm-1_per_GPa": 4.9, "kinetic_energy_and_motion": "O 55%, Sr 36%"}, {"frequency_cm-1": 188, "symmetry": "Au", "allowed_in": "infrared", "gruneisen_parameter": 0.95, "slope_cm-1_per_GPa": 2.5, "kinetic_energy_and_motion": "O 77%"}, {"frequency_cm-1": 193, "symmetry": "Ag", "allowed_in": "Raman", "gruneisen_parameter": 1.89, "slope_cm-1_per_GPa": 5.0, "kinetic_energy_and_motion": "O 62%, Sr 28%"}, {"frequency_cm-1": 200, "symmetry": "Ag", "allowed_in": "Raman", "gruneisen_parameter": 1.08, "slope_cm-1_per_GPa": 3.0, "kinetic_energy_and_motion": "O 69%, Sr 28%"}, {"frequency_cm-1": 201, "symmetry": "Bu", "allowed_in": "infrared", "gruneisen_parameter": 1.38, "slope_cm-1_per_GPa": 3.8, "kinetic_energy_and_motion": "O 50%, Sr 42%"}, {"frequency_cm-1": 203, "symmetry": "Au", "allowed_in": "infrared", "gruneisen_parameter": 1.41, "slope_cm-1_per_GPa": 3.9, "kinetic_energy_and_motion": "Sr 80%, O 18%"}, {"frequency_cm-1": 204, "symmetry": "Bg", "allowed_in": "Raman", "gruneisen_parameter": 1.1, "slope_cm-1_per_GPa": 3.1, "kinetic_energy_and_motion": "O 82%; bends B₂O₅ groups"}, {"frequency_cm-1": 207, "symmetry": "Bg", "allowed_in": "Raman", "gruneisen_parameter": 1.7, "slope_cm-1_per_GPa": 4.8, "kinetic_energy_and_motion": "O 63%, Sr 28%"}, {"frequency_cm-1": 212, "symmetry": "Bu", "allowed_in": "infrared", "gruneisen_parameter": 1.33, "slope_cm-1_per_GPa": 3.9, "kinetic_energy_and_motion": "O 88%"}, {"frequency_cm-1": 215, "symmetry": "Ag", "allowed_in": "Raman", "gruneisen_parameter": 1.56, "slope_cm-1_per_GPa": 4.6, "kinetic_energy_and_motion": "O 80%"}, {"frequency_cm-1": 224, "symmetry": "Bg", "allowed_in": "Raman", "gruneisen_parameter": 0.82, "slope_cm-1_per_GPa": 2.5, "kinetic_energy_and_motion": "O 53%, Sr 41%"}, {"frequency_cm-1": 226, "symmetry": "Au", "allowed_in": "infrared", "gruneisen_parameter": 1.69, "slope_cm-1_per_GPa": 5.3, "kinetic_energy_and_motion": "O 76%, Sr 15%"}, {"frequency_cm-1": 230, "symmetry": "Au", "allowed_in": "infrared", "gruneisen_parameter": 1.05, "slope_cm-1_per_GPa": 3.3, "kinetic_energy_and_motion": "O 85%"}, {"frequency_cm-1": 231, "symmetry": "Bu", "allowed_in": "infrared", "gruneisen_parameter": 1.77, "slope_cm-1_per_GPa": 5.6, "kinetic_energy_and_motion": "O 61%, Sr 31%"}, {"frequency_cm-1": 232, "symmetry": "Ag", "allowed_in": "Raman", "gruneisen_parameter": 1.28, "slope_cm-1_per_GPa": 4.1, "kinetic_energy_and_motion": "O 90%"}, {"frequency_cm-1": 235, "symmetry": "Au", "allowed_in": "infrared", "gruneisen_parameter": 1.86, "slope_cm-1_per_GPa": 6.0, "kinetic_energy_and_motion": "O 63%, Sr 26%"}, {"frequency_cm-1": 244, "symmetry": "Bg", "allowed_in": "Raman", "gruneisen_parameter": 1.67, "slope_cm-1_per_GPa": 5.6, "kinetic_energy_and_motion": "O 73%, Sr 19%; turns B₂O₅ groups"}, {"frequency_cm-1": 244, "symmetry": "Ag", "allowed_in": "Raman", "gruneisen_parameter": 2.42, "slope_cm-1_per_GPa": 8.1, "kinetic_energy_and_motion": "O 71%, Sr 16%"}, {"frequency_cm-1": 245, "symmetry": "Bu", "allowed_in": "infrared", "gruneisen_parameter": 1.85, "slope_cm-1_per_GPa": 6.3, "kinetic_energy_and_motion": "O 80%, Sr 15%"}, {"frequency_cm-1": 249, "symmetry": "Bg", "allowed_in": "Raman", "gruneisen_parameter": 2.02, "slope_cm-1_per_GPa": 6.9, "kinetic_energy_and_motion": "O 87%"}, {"frequency_cm-1": 251, "symmetry": "Au", "allowed_in": "infrared", "gruneisen_parameter": 1.61, "slope_cm-1_per_GPa": 5.6, "kinetic_energy_and_motion": "O 86%"}, {"frequency_cm-1": 255, "symmetry": "Bu", "allowed_in": "infrared", "gruneisen_parameter": 1.27, "slope_cm-1_per_GPa": 4.5, "kinetic_energy_and_motion": "O 84%; turns B₂O₅ groups"}, {"frequency_cm-1": 259, "symmetry": "Ag", "allowed_in": "Raman", "gruneisen_parameter": 1.68, "slope_cm-1_per_GPa": 6.0, "kinetic_energy_and_motion": "O 90%; bends B₂O₅ groups"}, {"frequency_cm-1": 264, "symmetry": "Au", "allowed_in": "infrared", "gruneisen_parameter": 1.76, "slope_cm-1_per_GPa": 6.4, "kinetic_energy_and_motion": "O 87%"}, {"frequency_cm-1": 268, "symmetry": "Bu", "allowed_in": "infrared", "gruneisen_parameter": 1.47, "slope_cm-1_per_GPa": 5.4, "kinetic_energy_and_motion": "O 95%; bends B₂O₅ groups"}, {"frequency_cm-1": 270, "symmetry": "Bg", "allowed_in": "Raman", "gruneisen_parameter": 1.6, "slope_cm-1_per_GPa": 6.0, "kinetic_energy_and_motion": "O 83%"}, {"frequency_cm-1": 286, "symmetry": "Ag", "allowed_in": "Raman", "gruneisen_parameter": 1.25, "slope_cm-1_per_GPa": 4.9, "kinetic_energy_and_motion": "O 81%"}, {"frequency_cm-1": 287, "symmetry": "Au", "allowed_in": "infrared", "gruneisen_parameter": 1.31, "slope_cm-1_per_GPa": 5.2, "kinetic_energy_and_motion": "O 85%"}, {"frequency_cm-1": 302, "symmetry": "Bg", "allowed_in": "Raman", "gruneisen_parameter": 1.09, "slope_cm-1_per_GPa": 4.5, "kinetic_energy_and_motion": "O 78%; shifts B₂O₅ groups"}, {"frequency_cm-1": 313, "symmetry": "Bu", "allowed_in": "infrared", "gruneisen_parameter": 1.25, "slope_cm-1_per_GPa": 5.4, "kinetic_energy_and_motion": "O 82%; turns B₂O₅ groups"}, {"frequency_cm-1": 432, "symmetry": "Bu", "allowed_in": "infrared", "gruneisen_parameter": 0.66, "slope_cm-1_per_GPa": 4.0, "kinetic_energy_and_motion": "O 90%; bends B₂O₅ groups"}, {"frequency_cm-1": 435, "symmetry": "Ag", "allowed_in": "Raman", "gruneisen_parameter": 0.66, "slope_cm-1_per_GPa": 4.0, "kinetic_energy_and_motion": "O 90%; bends B₂O₅ groups"}, {"frequency_cm-1": 445, "symmetry": "Au", "allowed_in": "infrared", "gruneisen_parameter": 0.6, "slope_cm-1_per_GPa": 3.7, "kinetic_energy_and_motion": "O 87%; bends B₂O₅ groups"}, {"frequency_cm-1": 447, "symmetry": "Bg", "allowed_in": "Raman", "gruneisen_parameter": 0.6, "slope_cm-1_per_GPa": 3.7, "kinetic_energy_and_motion": "O 87%; bends B₂O₅ groups"}, {"frequency_cm-1": 454, "symmetry": "Ag", "allowed_in": "Raman", "gruneisen_parameter": 0.37, "slope_cm-1_per_GPa": 2.3, "kinetic_energy_and_motion": "O 86%; bends B₂O₅ groups"}, {"frequency_cm-1": 460, "symmetry": "Bu", "allowed_in": "infrared", "gruneisen_parameter": 0.43, "slope_cm-1_per_GPa": 2.7, "kinetic_energy_and_motion": "O 86%; bends B₂O₅ groups"}, {"frequency_cm-1": 461, "symmetry": "Au", "allowed_in": "infrared", "gruneisen_parameter": 0.49, "slope_cm-1_per_GPa": 3.1, "kinetic_energy_and_motion": "O 88%; bends B₂O₅ groups"}, {"frequency_cm-1": 470, "symmetry": "Bg", "allowed_in": "Raman", "gruneisen_parameter": 0.46, "slope_cm-1_per_GPa": 3.0, "kinetic_energy_and_motion": "O 85%; bends B₂O₅ groups"}, {"frequency_cm-1": 615, "symmetry": "Ag", "allowed_in": "Raman", "gruneisen_parameter": 0.24, "slope_cm-1_per_GPa": 2.0, "kinetic_energy_and_motion": "O 83%, B 17%; bends B₂O₅ groups"}, {"frequency_cm-1": 616, "symmetry": "Bg", "allowed_in": "Raman", "gruneisen_parameter": 0.23, "slope_cm-1_per_GPa": 2.0, "kinetic_energy_and_motion": "O 81%, B 18%; bends B₂O₅ groups"}, {"frequency_cm-1": 618, "symmetry": "Bu", "allowed_in": "infrared", "gruneisen_parameter": 0.26, "slope_cm-1_per_GPa": 2.2, "kinetic_energy_and_motion": "O 81%, B 19%; bends B₂O₅ groups"}, {"frequency_cm-1": 621, "symmetry": "Au", "allowed_in": "infrared", "gruneisen_parameter": 0.26, "slope_cm-1_per_GPa": 2.2, "kinetic_energy_and_motion": "O 84%, B 16%; bends B₂O₅ groups"}, {"frequency_cm-1": 648, "symmetry": "Bg", "allowed_in": "Raman", "gruneisen_parameter": 0.29, "slope_cm-1_per_GPa": 2.6, "kinetic_energy_and_motion": "O 90%; bends B₂O₅ groups"}, {"frequency_cm-1": 650, "symmetry": "Ag", "allowed_in": "Raman", "gruneisen_parameter": 0.3, "slope_cm-1_per_GPa": 2.7, "kinetic_energy_and_motion": "O 89%; bends B₂O₅ groups"}, {"frequency_cm-1": 652, "symmetry": "Au", "allowed_in": "infrared", "gruneisen_parameter": 0.33, "slope_cm-1_per_GPa": 2.9, "kinetic_energy_and_motion": "O 90%; bends B₂O₅ groups"}, {"frequency_cm-1": 657, "symmetry": "Bu", "allowed_in": "infrared", "gruneisen_parameter": 0.34, "slope_cm-1_per_GPa": 3.0, "kinetic_energy_and_motion": "O 90%; bends B₂O₅ groups"}, {"frequency_cm-1": 720, "symmetry": "Bu", "allowed_in": "infrared", "gruneisen_parameter": -0.13, "slope_cm-1_per_GPa": -1.3, "kinetic_energy_and_motion": "B 77%, O 23%; bends B₂O₅ groups"}, {"frequency_cm-1": 723, "symmetry": "Au", "allowed_in": "infrared", "gruneisen_parameter": -0.11, "slope_cm-1_per_GPa": -1.1, "kinetic_energy_and_motion": "B 76%, O 23%; bends B₂O₅ groups"}, {"frequency_cm-1": 730, "symmetry": "Au", "allowed_in": "infrared", "gruneisen_parameter": -0.11, "slope_cm-1_per_GPa": -1.1, "kinetic_energy_and_motion": "B 81%, O 19%; bends B₂O₅ groups"}, {"frequency_cm-1": 734, "symmetry": "Bu", "allowed_in": "infrared", "gruneisen_parameter": -0.1, "slope_cm-1_per_GPa": -1.0, "kinetic_energy_and_motion": "B 80%, O 20%; bends B₂O₅ groups"}, {"frequency_cm-1": 741, "symmetry": "Ag", "allowed_in": "Raman", "gruneisen_parameter": 0.02, "slope_cm-1_per_GPa": 0.2, "kinetic_energy_and_motion": "B 84%, O 16%; bends B₂O₅ groups"}, {"frequency_cm-1": 742, "symmetry": "Bg", "allowed_in": "Raman", "gruneisen_parameter": 0.03, "slope_cm-1_per_GPa": 0.3, "kinetic_energy_and_motion": "B 84%, O 16%; bends B₂O₅ groups"}, {"frequency_cm-1": 760, "symmetry": "Bg", "allowed_in": "Raman", "gruneisen_parameter": 0.06, "slope_cm-1_per_GPa": 0.6, "kinetic_energy_and_motion": "B 73%, O 27%; bends B₂O₅ groups"}, {"frequency_cm-1": 760, "symmetry": "Ag", "allowed_in": "Raman", "gruneisen_parameter": 0.07, "slope_cm-1_per_GPa": 0.7, "kinetic_energy_and_motion": "B 73%, O 27%; bends B₂O₅ groups"}, {"frequency_cm-1": 787, "symmetry": "Ag", "allowed_in": "Raman", "gruneisen_parameter": 0.34, "slope_cm-1_per_GPa": 3.7, "kinetic_energy_and_motion": "O 78%, B 22%; stretches B–O symmetrically"}, {"frequency_cm-1": 794, "symmetry": "Bu", "allowed_in": "infrared", "gruneisen_parameter": 0.39, "slope_cm-1_per_GPa": 4.3, "kinetic_energy_and_motion": "O 80%, B 20%; stretches B–O symmetrically"}, {"frequency_cm-1": 794, "symmetry": "Au", "allowed_in": "infrared", "gruneisen_parameter": 0.4, "slope_cm-1_per_GPa": 4.3, "kinetic_energy_and_motion": "O 81%, B 19%; stretches B–O symmetrically"}, {"frequency_cm-1": 795, "symmetry": "Bg", "allowed_in": "Raman", "gruneisen_parameter": 0.35, "slope_cm-1_per_GPa": 3.9, "kinetic_energy_and_motion": "O 79%, B 21%; stretches B–O symmetrically"}, {"frequency_cm-1": 1011, "symmetry": "Bg", "allowed_in": "Raman", "gruneisen_parameter": 0.35, "slope_cm-1_per_GPa": 4.8, "kinetic_energy_and_motion": "O 96%; stretches B–O"}, {"frequency_cm-1": 1012, "symmetry": "Au", "allowed_in": "infrared", "gruneisen_parameter": 0.33, "slope_cm-1_per_GPa": 4.6, "kinetic_energy_and_motion": "O 98%; stretches B–O"}, {"frequency_cm-1": 1012, "symmetry": "Bu", "allowed_in": "infrared", "gruneisen_parameter": 0.34, "slope_cm-1_per_GPa": 4.7, "kinetic_energy_and_motion": "O 96%; stretches B–O"}, {"frequency_cm-1": 1013, "symmetry": "Ag", "allowed_in": "Raman", "gruneisen_parameter": 0.34, "slope_cm-1_per_GPa": 4.8, "kinetic_energy_and_motion": "O 97%; stretches B–O"}, {"frequency_cm-1": 1120, "symmetry": "Bu", "allowed_in": "infrared", "gruneisen_parameter": 0.42, "slope_cm-1_per_GPa": 6.5, "kinetic_energy_and_motion": "B 57%, O 43%; stretches B–O"}, {"frequency_cm-1": 1123, "symmetry": "Bg", "allowed_in": "Raman", "gruneisen_parameter": 0.41, "slope_cm-1_per_GPa": 6.3, "kinetic_energy_and_motion": "B 57%, O 43%; stretches B–O"}, {"frequency_cm-1": 1130, "symmetry": "Ag", "allowed_in": "Raman", "gruneisen_parameter": 0.4, "slope_cm-1_per_GPa": 6.3, "kinetic_energy_and_motion": "B 57%, O 42%; stretches B–O"}, {"frequency_cm-1": 1184, "symmetry": "Au", "allowed_in": "infrared", "gruneisen_parameter": 0.41, "slope_cm-1_per_GPa": 6.7, "kinetic_energy_and_motion": "B 62%, O 38%; stretches B–O"}, {"frequency_cm-1": 1243, "symmetry": "Ag", "allowed_in": "Raman", "gruneisen_parameter": 0.28, "slope_cm-1_per_GPa": 4.8, "kinetic_energy_and_motion": "B 67%, O 33%; stretches B–O"}, {"frequency_cm-1": 1245, "symmetry": "Bg", "allowed_in": "Raman", "gruneisen_parameter": 0.28, "slope_cm-1_per_GPa": 4.7, "kinetic_energy_and_motion": "B 67%, O 33%; stretches B–O"}, {"frequency_cm-1": 1246, "symmetry": "Bu", "allowed_in": "infrared", "gruneisen_parameter": 0.31, "slope_cm-1_per_GPa": 5.4, "kinetic_energy_and_motion": "B 68%, O 32%; stretches B–O symmetrically"}, {"frequency_cm-1": 1274, "symmetry": "Au", "allowed_in": "infrared", "gruneisen_parameter": 0.28, "slope_cm-1_per_GPa": 4.9, "kinetic_energy_and_motion": "B 67%, O 33%; stretches B–O"}, {"frequency_cm-1": 1344, "symmetry": "Ag", "allowed_in": "Raman", "gruneisen_parameter": 0.38, "slope_cm-1_per_GPa": 7.1, "kinetic_energy_and_motion": "B 74%, O 26%; stretches B–O antisymmetrically"}, {"frequency_cm-1": 1348, "symmetry": "Bu", "allowed_in": "infrared", "gruneisen_parameter": 0.41, "slope_cm-1_per_GPa": 7.5, "kinetic_energy_and_motion": "B 74%, O 26%; stretches B–O antisymmetrically"}, {"frequency_cm-1": 1355, "symmetry": "Au", "allowed_in": "infrared", "gruneisen_parameter": 0.43, "slope_cm-1_per_GPa": 8.0, "kinetic_energy_and_motion": "B 74%, O 26%; stretches B–O antisymmetrically"}, {"frequency_cm-1": 1359, "symmetry": "Ag", "allowed_in": "Raman", "gruneisen_parameter": 0.41, "slope_cm-1_per_GPa": 7.7, "kinetic_energy_and_motion": "B 75%, O 25%; stretches B–O antisymmetrically"}, {"frequency_cm-1": 1363, "symmetry": "Bg", "allowed_in": "Raman", "gruneisen_parameter": 0.38, "slope_cm-1_per_GPa": 7.1, "kinetic_energy_and_motion": "B 74%, O 26%; stretches B–O antisymmetrically"}, {"frequency_cm-1": 1363, "symmetry": "Bg", "allowed_in": "Raman", "gruneisen_parameter": 0.4, "slope_cm-1_per_GPa": 7.5, "kinetic_energy_and_motion": "B 74%, O 26%; stretches B–O antisymmetrically"}, {"frequency_cm-1": 1378, "symmetry": "Bu", "allowed_in": "infrared", "gruneisen_parameter": 0.43, "slope_cm-1_per_GPa": 8.1, "kinetic_energy_and_motion": "B 75%, O 25%; stretches B–O antisymmetrically"}, {"frequency_cm-1": 1379, "symmetry": "Au", "allowed_in": "infrared", "gruneisen_parameter": 0.39, "slope_cm-1_per_GPa": 7.4, "kinetic_energy_and_motion": "B 75%, O 25%; stretches B–O antisymmetrically"}], "bulk_modulus_GPa": 73, "percent_change_of_axes_for_1_percent_of_volume": {"a": 0.3, "b": 0.24, "c": 0.44}}, "ground_state": {"method": "r²SCAN", "program": "dft", "energy_above_hull_meV_per_atom": 3, "magnetic_order": "none"}, "notes_on_the_results": {"notes": ["A separate calculation of its harmonic spectrum, by frozen waves, found no imaginary mode at its own wavevectors.", "The remaining notes are on the crystal's structure and ground state.", "Learned potentials relaxed some other structures of this formula and put them higher, and DFT didn't calculate them, so one may still be lower."]}, "run_times": {"this_property": ["r²SCAN relaxation in a fixed cell, 9 runs (36 atoms, 80 k-points): from 27 s (4 steps) to 48 s (6 steps) on 16 vCPUs (AMD EPYC), summing to 5.5 min.", "r²SCAN DFPT Γ-point phonons with their ground state, 3 runs (36 atoms, 24 k-points): 84 to 85 s each on 16 vCPUs (AMD EPYC), summing to 4.2 min.", "Together these used 2.6 vCPU-hours."]}}